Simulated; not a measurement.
{"step": "MoO(NH)Cl2* → MoO(NH)Cl* + Cl*", "face": "β-Mo₂N(001)", "about": "Part of a network of reactions for the thermal atomic layer deposition of Mo2N on itself. The slab was cut from the crystal at rev-vdW-DF2's lattice (a = 4.244, c = 7.987 Å), and is 10.3 Å thick, with its lowest 67% of atoms held and Mo and N outermost. In rev-vdW-DF2 it had the lowest surface energy of 12 endings with the film's own formula, of 8 low-index faces that aren't polar, each in its smallest cell. In rev-vdW-DF2's tests of this slab with Cl, CO and an adatom, a finer k-mesh than the energies' moved an energy of adsorption by up to 0.03 eV (1.3%), a wider cell (where the site was the same) by 0.01 eV (0.4%), and more held layers by 0.01 eV (0.6%), where the percentages are of those energies' mean size. In rev-vdW-DF2 3.5% of the bulk crystal's phonon modes are imaginary, down to 125i cm⁻¹, so it may distort, though this slab didn't. By that functional's static energies this ending would take up more N wherever the film is stable, so a lone fragment here binds to a face that would probably be partly covered. Vibrations are taken on a rigid slab, so by the reduced mass the stretch of a bond to one of its N, other than H's, can be a quarter or more too low. The film is taken to be this form of the crystal, though it may grow in another, or be amorphous.", "method": "Plane-wave PAW DFT in our DFT code. rev-vdW-DF2 made the structures and vibrations, from starts that learned potentials proposed, and r²SCAN+rVV10, optB88-vdW and RPBE are single points on those structures. optB88-vdW is close kin to rev-vdW-DF2, so their agreement shows little, and RPBE has no dispersion, so it binds large fragments too weakly. A star marks what is adsorbed. Each fragment is alone in its cell on a clean face, where a film that grows is crowded and rough. Energies are electronic, with no zero-point energy unless they say so. The slab is Mo72N36, with its lowest 72 atoms held, in a cell of 1.08 nm² by 25 Å, with a dipole correction. Its k-mesh is 2×2 shifted for structures and 3×3 shifted for energies, which are extrapolated from a Gaussian smearing of 0.2 eV. Each energy had a search for lower electronic states. rev-vdW-DF2's also tested for a magnet, and the other methods have spin only where it found one. Wavenumbers are with the slab held still, so by the reduced mass the stretch of a bond to one of its atoms is too low, by up to about half where that atom is much the lighter. Reactants and products are each at their lowest found, and apart, from runs that aren't among those timed here. Atoms count as bonded within 1.22 times the sum of their covalent radii plus 0.1 Å, and hollows of different stacking aren't told apart.", "search": "The learned potential PET-MAD began 18 scans and 40 guesses with the bonds half made, and refined the lowest, which it also tried at 24 other places. Another learned potential climbed from 32 copies of the lowest tops. DFT tried 4 of the lowest paths, and a lower one may exist. Moves between sites and conformers are taken to be faster than the step. One calculator jumped between all these structures, which is the likely cause of any warning on its trajectory's energy.", "known_errors": ["Against 15 barriers of small molecules on Ru, Rh, Ir and NiAl, derived from measurements (three are those of functionals that match molecular beams, one of them RPBE), the mean absolute error was 0.41 eV (46% of the mean size) in rev-vdW-DF2, 0.50 (55%) in r²SCAN+rVV10, 0.35 (39%) in optB88-vdW and 0.16 (18%) in RPBE. On average rev-vdW-DF2 put the 7 from the gas 0.56 eV (77%) too low, the 5 splittings on the surface 0.29 eV (31%) too low and the 3 recombinations 0.28 eV (22%) too high. In rev-vdW-DF2, 29 differences between them of over 0.2 eV (0.87 on average) were 58% off, and 86% had the right sign. So rev-vdW-DF2 missed our pass mark (0.2 eV and 25%, with differences under 50% off and 85% right in sign). RPBE met it. Trends between faces are barely tested. No measured case had a halogen, a precursor or a large ligand, or was on Mo or a silicide.", "In all 26 whole reactions that were checked against tabulated enthalpies (of metal halides, carbonyls and RuO₄), all four methods put the way from the gaseous precursor to the film too far uphill, by a mean 1.6 to 1.9 eV a molecule (47% to 57% of the mean size). Their spread doesn't show this error, and how it's shared among the steps is unknown.", "A random 162 steps were searched again on PET-MAD alone, about three times as hard and from another seed. In rev-vdW-DF2 its top was over 0.1 eV lower (about 14% of a typical barrier) in 24, and that much higher in 11. Only 10 of the lower ones were converged saddles that lead to the products, and those were at most 0.5 eV lower.", "As a test of the program alone, VASP made r²SCAN+rVV10 single points on the same structures for 1099 steps of smaller fragments without spin. Its barriers differed from our DFT code's by a mean 0.004 eV (0.6% of their mean size), and by at most 0.03."], "outcome": "The top is a saddle that was converged on DFT's forces, with a negative curvature along its mode. DFT relaxations from its two sides gave the structures before and after it. Those could stop at 0.05 eV/Å, so either may be a shelf and no true minimum.", "top_above_the_reactants_eV": {"rev-vdW-DF2": 0.37, "r²SCAN+rVV10": 0.35, "optB88-vdW": 0.34, "RPBE": 0.34, "range": "0.03 eV, 9% of their mean size (0.03 eV without RPBE)"}, "reaction_energy_eV": {"rev-vdW-DF2": 0.32, "r²SCAN+rVV10": 0.38, "optB88-vdW": 0.31, "RPBE": 0.28, "range": "0.10 eV, 31% of their mean size (0.07 eV without RPBE)", "signs": "agree"}, "rates": {"about": "By transition-state theory, at kT/h over the highest in free energy of the top and the two sides, with no tunnelling, diffusion or count of equivalent paths. Where two fragments meet, a constant is per site, and is to be multiplied by both coverages. The adsorbate's atoms vibrate harmonically on a rigid slab, with imaginary modes and those under 50 cm⁻¹ raised to that, which understates the entropy of what is loosely bound.", "°C": [200, 300, 400], "forward": {"rev-vdW-DF2_zero_point_change_to_the_top_eV": -0.01, "rev-vdW-DF2_prefactor_over_the_top_at_300_°C_per_s": "6.7e+12", "log10_rate_constant_per_s": {"rev-vdW-DF2": [9.0, 9.7, 10.2], "r²SCAN+rVV10": [9.2, 9.9, 10.3], "optB88-vdW": [9.3, 9.9, 10.4], "RPBE": [9.3, 10.0, 10.4], "range": [0.3, 0.3, 0.2], "range_without_RPBE": [0.3, 0.2, 0.2]}}, "backward": {"rev-vdW-DF2_zero_point_change_to_the_top_eV": 0.0, "rev-vdW-DF2_prefactor_over_the_top_at_300_°C_per_s": "1.8e+12", "log10_rate_constant_per_s": {"rev-vdW-DF2": [11.8, 11.9, 11.9], "r²SCAN+rVV10": [12.6, 12.5, 12.5], "optB88-vdW": [11.9, 12.0, 12.0], "RPBE": [11.7, 11.8, 11.9], "range": [0.9, 0.7, 0.6], "range_without_RPBE": [0.8, 0.6, 0.6]}}}, "in_rev-vdW-DF2": {"apart": {"MoO(NH)Cl2*": "Mo to 4 Mo; Cl to 1 Mo (×2); N to 1 Mo; O to 1 Mo", "MoO(NH)Cl*": "Mo to 4 Mo; Cl to 1 Mo; N to 1 Mo; O to 1 Mo", "Cl*": "Cl to 2 Mo"}, "along_the_path": {"before": {"eV_against_the_top_on_the_structures_mesh": -0.36, "parting_Mo1–Cl2_Å": 2.52, "bonded": "Mo to 4 Mo; Cl to 1 Mo (×2); N to 1 Mo; O to 1 Mo"}, "top": {"eV_against_the_top_on_the_structures_mesh": 0.0, "parting_Mo1–Cl2_Å": 3.29, "bonded": "Mo to 4 Mo; Cl to 2 Mo; Cl to 1 Mo; N to 1 Mo; O to 1 Mo"}, "after": {"eV_against_the_top_on_the_structures_mesh": -0.06, "parting_Mo1–Cl2_Å": 3.85, "bonded": "Mo to 4 Mo; Cl to 2 Mo; Cl to 1 Mo; N to 1 Mo; O to 1 Mo"}}, "at_the_top": {"bonds_to_the_slab_Å": {"Mo1–Mo(s)": [2.73, 2.76, 2.91, 3.07], "Cl2–Mo(s)": [2.47, 2.93], "Cl3–Mo(s)": [2.53], "N4–Mo(s)": [2.0], "O6–Mo(s)": [2.02]}, "own_bonds_Å": {"Mo1–Cl3": 2.44, "Mo1–N4": 1.9, "N4–H5": 1.03, "Mo1–O6": 1.81}, "bader_charge_e": -1.6, "bader_charges_e": {"Mo1": 1.32, "Cl2": -0.61, "Cl3": -0.59, "N4": -1.17, "H5": 0.37, "O6": -0.92}, "work_function_eV": {"clean": 4.15, "with_it": 4.31}, "d_band_centre_of_the_bonded_atoms_when_clean_eV": -0.31, "largest_move_of_a_slab_atom_Å": 0.27, "wavenumbers_cm-1": "88i 92 100 107 117 185 199 213 241 284 315 387 425 495 685 720 763 3376", "structure_Å": "Mo1 0.00 0.00 1.75; Cl2 2.54 2.08 1.90; Cl3 -1.34 1.96 2.31; N4 1.51 -1.15 1.84; H5 1.84 -1.73 2.62; O6 -1.36 -1.19 1.79; Mo(s) -1.45 -1.28 -0.22; Mo(s) 1.56 1.64 -0.32; Mo(s) -1.37 1.66 -0.20; Mo(s) 1.46 -1.31 -0.15; Mo(s) 4.51 1.74 -0.25"}}, "doubts": ["Some of these results are doubtful; see the notes after them."], "notes_on_the_results": {"doubts": ["The top had the program's warning on its electronic state: density in vacuum."]}, "run_times": ["a search for a fragment's poses with the learned potential PET-MAD (114 atoms): 1,158 s on 16 vCPUs (AMD EPYC).", "a search for a step's saddles with the learned potential PET-MAD (114 atoms): 1,052 s on 16 vCPUs (AMD EPYC).", "rev-vdW-DF2 search for a saddle and its ends in our DFT code, with the learned potential PET-MAD choosing the steps, 2 runs (114 atoms): 527 to 1,045 s each on 16 vCPUs (AMD EPYC).", "rev-vdW-DF2 relaxation of a slab in our DFT code (108 atoms): 56 s on 16 vCPUs (AMD EPYC).", "rev-vdW-DF2 single point on a slab in our DFT code, with a search for lower electronic states, 3 runs (108 to 114 atoms): 35 to 2,132 s each on 16 vCPUs (AMD EPYC, Intel Xeon).", "r²SCAN+rVV10 single point on a slab in our DFT code, with a search for lower electronic states, 2 runs (108 to 114 atoms): 203 to 332 s each on 16 vCPUs (AMD EPYC, Intel Xeon).", "optB88-vdW single point on a slab in our DFT code, with a search for lower electronic states, 2 runs (108 to 114 atoms): 98 to 247 s each on 16 vCPUs (AMD EPYC, Intel Xeon).", "RPBE single point on a slab in our DFT code, with a search for lower electronic states, 2 runs (108 to 114 atoms): 99 to 180 s each on 16 vCPUs (AMD EPYC, Intel Xeon).", "searches for saddles and their ends with a learned potential, and not DFT (114 atoms): 21 s on one shared H100.", "rev-vdW-DF2 force constants of an adsorbate by finite differences in our DFT code (114 atoms): 991 s on 16 vCPUs (Intel Xeon)."]}